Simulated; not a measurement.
{"formula": "Ho2Au2Sn", "space_group": "P4_2/mnm", "property": "surface energy and work function", "of": {"face": "(1 0 1)", "termination": "HoAu, with Sn at 0.52 Å beneath it as cut"}, "method": {"name": "r²SCAN on a slab", "program": "our DFT code", "known_error": "In our r²SCAN tests, work functions were 0.2 eV too low on average and up to 0.7 (37 faces of 16 crystals), and five elements' mean surface energies within 21% of measurement; compounds' are untested."}, "notes": ["The surface stress is rough: in our test on one face of a metal, it went from 0.8 to 1.9 N/m with the mesh and the thickness.", "The cut breaks 14.2 Ho–Au (2.94 to 3.05 Å), 9.5 Ho–Sn (3.42 to 3.48 Å), 7.1 Ho–Ho (3.52 to 3.74 Å) and 4.7 Au–Sn (3.08 Å) bonds per nm², for the two new faces together.", "The slab is bare and stoichiometric. A learned potential (PET-OMat) chose its cut and starting positions, from which r²SCAN relaxed it. A reconstruction may have been missed, and no other thickness was tried.", "The values leave out spin–orbit coupling.", "The remaining notes are on the crystal's structure and ground state.", "Ho is calculated as trivalent, with its 4f electrons held in the core, so their moment and levels are left out. Its PAW file is pslibrary's, regenerated with an added f projector that was set by agreement with VASP.", "The ground state's values with spin–orbit coupling are our DFT code's without it, plus the changes that VASP finds in r²SCAN, since our DFT code can't add it with our PAW files that hold 4f electrons in the core."], "caution": "The crystal's structure or ground state is in some doubt; see the notes after the results.", "values": {"surface_energy_J_per_m2": 1.07, "work_function_eV": 3.66, "tensile_surface_stress_averaged_over_directions_N_per_m": 0.8, "outer_atoms_move_out_from_slab_middle_A": {"Ho": -0.28, "Au": -0.01}}, "structure": {"cell": {"a": 7.822, "c": 7.454}, "sites": [["Ho", "4f", 0.1591, 0.1591, 0], ["Ho", "4g", 0.3185, 0.6815, 0], ["Au", "8j", 0.3722, 0.3722, 0.2258], ["Sn", "4d", 0, 0.5, 0.25]], "relaxed_in": "r²SCAN", "starting_structure": "a calculated one from the Materials Project", "slab": {"atoms": 40, "thickness_A": 10.8, "surface_cell": {"a": 7.82, "b": 10.81, "gamma": 90.0}}}, "ground_state": {"method": "r²SCAN", "program": "our DFT code", "energy_above_hull_meV_per_atom": 39, "magnetic_order_without_4f_moments": "none"}, "notes_on_the_results": {"notes": ["Another cut of this face gives 1.07 J/m².", "The remaining notes are on the crystal's structure and ground state.", "Learned potentials relaxed some other structures of this formula and put them higher, and DFT didn't calculate them, so one may still be lower."]}, "run_times": {"this_property": ["The learned potential PET-OMat, first guess at the structure, which DFT may not use (20 atoms): 15 s on 4 vCPUs (AMD EPYC).", "The learned potential PET-OMat, screening and relaxations of candidate slabs, 3 runs (at most 112 atoms): from 99 s (1 face) to 5.6 min (14 faces) on 16 vCPUs (AMD EPYC), summing to 8.9 min.", "Our DFT code, r²SCAN relaxation in a fixed cell, 7 runs (cell with vacuum): from 56 s (40 atoms, 25 k-points, 6 steps) to 10 min (80 atoms, 15 k-points, 5 steps) on 16 vCPUs, summing to 32 min.", "Our DFT code, r²SCAN single point, 12 runs: from 38 s (20 atoms, 441 k-points) to 6.5 min (80 atoms, 28 k-points, cell with vacuum) on 16 vCPUs, summing to 29 min.", "Together these used 19 vCPU-hours.", "These runs were for 7 cuts of its faces together."]}}